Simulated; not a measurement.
{"formula": "BaHgS2", "space_group": "Pmc2_1", "property": "relaxed structure and ground state", "method": {"name": "rev-vdW-DF2", "program": "VASP 6.6.1", "in_general": "The crystal is relaxed with density functional theory in VASP, a plane-wave PAW code, using rev-vdW-DF2, a nonlocal van der Waals functional, with spin. DFT starts from a learned potential's guess (PET-MAD or PET-OMat) where that lies near the starting structure, and from the starting structure too where the guess goes far. A few collinear magnetic orders are tried wherever a moment survives, and the relaxation keeps the starting symmetry unless such an order lowers it. All this is at 0 K, for perfectly ordered crystals, without zero-point energy, spin–orbit coupling or a Hubbard U. VASP gives the energies, forces and stresses, and our own optimiser moves the atoms and the cell, with the stress corrected for the finite cutoff."}, "values": {"volume_Å3_per_atom": 27.86, "density_g_per_cm3": 5.99, "formation_energy_eV_per_atom": -1.261, "band_gap_eV": 1.12, "least_direct_gap_eV": 1.17, "magnetic_order": "none"}, "structure": {"cell": {"a": 4.222, "b": 14.387, "c": 7.337}, "sites": [["Ba", "2a", 0, 0.1016, 0], ["Ba", "2a", 0, 0.3911, 0.3241], ["Hg", "2b", 0.5, 0.1428, 0.5032], ["Hg", "2b", 0.5, 0.3526, 0.8421], ["S", "2a", 0, 0.2252, 0.6196], ["S", "2b", 0.5, 0.0155, 0.2738], ["S", "2b", 0.5, 0.2612, 0.1112], ["S", "2b", 0.5, 0.47, 0.6149]], "relaxed_in": "rev-vdW-DF2", "starting_structure": "a measured one from the Crystallography Open Database", "before_relaxation": {"space_group": "Pmc2_1", "cell": {"a": 4.217, "b": 14.409, "c": 7.335}, "sites": [["Ba", "2a", 0, 0.102, 0], ["Ba", "2a", 0, 0.391, 0.3233], ["Hg", "2b", 0.5, 0.1409, 0.5019], ["Hg", "2b", 0.5, 0.351, 0.8359], ["S", "2a", 0, 0.222, 0.6129], ["S", "2b", 0.5, 0.0164, 0.2757], ["S", "2b", 0.5, 0.2628, 0.1047], ["S", "2b", 0.5, 0.4682, 0.6138]]}}, "measured": ["Measured at an unlisted temperature: a = 4.217 Å, b = 14.409 Å and c = 7.335 Å (Wu et al., Inorganic Chemistry, 2015; COD 4342638). The relaxed volume is the same. In the measured cell, the relaxed fractional coordinates put every atom within 0.06 Å of its measured place."], "notes_on_the_results": {"notes": ["Relaxed BaHgS₂: space group Pmc2_1, 16 atoms in the primitive cell, 27.86 Å³ per atom, 5.99 g/cm³", "Neighbours: Ba1 has 7 S (4 at 3.17, 2 at 3.22 and 1 at 3.31 Å). Ba2 has 7 S (2 at 3.21, 3 at 3.22 and 2 at 3.29 Å). Hg1 has 4 S (1 at 2.49, 2 at 2.57 and 1 at 3.02 Å) [HgS₄, with angles of 84, 97, 111 and 124°; 1 more S at 3.34 Å]. Hg2 has 5 S (2 at 2.37 and 3 at 3.24 Å, the nearest two 168° apart). S1 has 4 Hg (2 at 2.57 and 2 at 3.24 Å, the nearest two 111° apart) and 2 Ba at 3.22 and 3.31 Å. S2 and S4 have 2 Hg (1 at 2.37 to 2.49 and 1 at 3.02 to 3.24 Å) and 4 Ba at 3.17 to 3.29 Å. S3 has 1 Hg at 2.37 Å and 4 Ba at 3.22 Å. The shortest Hg–Hg distance is 3.91 Å.", "Formation energy: −1.261 eV per atom, from bcc Ba (space group Im-3m), β-Hg (space group I4/mmm; rev-vdW-DF2 puts this form 18 meV per atom lower than α-Hg) and orthorhombic S₈ (space group Fddd).", "Magnetism: no moments survive from a start with parallel spins.", "Band gap (rev-vdW-DF2): 1.12 eV, indirect, from a point near k = (0.05, 0, 0) to the zone-boundary point k = (0, 0.5, 0). At their nearest, the two edges' k-points lie 0.23 Å⁻¹ apart. The least direct gap is 1.17 eV, at the zone-boundary point k = (0, 0.5, 0). Here k is in the reciprocal axes of the conventional cell."]}, "run_times": {"this_calculation": ["VASP, rev-vdW-DF2 single point, 2 runs (16 atoms): 80 s (12 k-points, spin-polarised, light settings) and 1.9 min (60 k-points) on 32 vCPUs (Intel Xeon).", "The learned potential PET-OMat, finite-difference Hessian to precondition DFT's relaxation (16 atoms): 7 s on 4 vCPUs (AMD EPYC).", "VASP, rev-vdW-DF2 relaxation (16 atoms, 12 k-points, 4 steps): 2.6 min on 32 vCPUs (AMD EPYC).", "VASP, rev-vdW-DF2 single point with band energies (16 atoms, 24 k-points, bands at 59 k-points): 3.1 min on 32 vCPUs (Intel Xeon).", "Together these used 4.7 vCPU-hours."]}}